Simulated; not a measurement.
{"material": "amorphous SiO₂/largely crystalline HfO₂ with an oxide layer of 50% Ba and 50% Pa", "family": "dipole layers between amorphous silica and largely crystalline hafnia", "design": {"dopant": "Ba", "codopant": "Pa", "share": 50}, "added_cations_1e14_per_cm2": {"Ba": 3.63, "Pa": 3.63}, "method": "Learned potentials made this structure. NEP89 quenched the two films, and PET-MAD relaxed them, and then, with every mass set to 25 u, melted the middle of the stack at 5000 K, held it at 3200 K for 4.5 ps, cooled it to 1400 K in 9 ps and then to 100 K, and relaxed it. r²SCAN at 500 eV (PAW, Γ point, dipole correction) then relaxed it for up to 12 steps, towards 0.12 eV/Å. Atoms tagged 0 stayed where the potentials put them, and those tagged 2 moved as one body. The undoped stacks' and crystalline oxides' values were calculated beforehand in the DFT code, with the same PAW files. A threshold shift is the vacuum step of a blank, which is the same stack with a layer of HfO₂, less this stack's.", "check_against_measurements": "This method missed its check: for six elements, differences between mean shifts were 0.32 V off, where 0.25 was allowed and predicting no change gives 0.44. That supports a large change's direction, and not its size. The other quantities are unchecked. No measured shift was compared for Ba. No measured shift was compared for Pa.", "limits": "There is no silicon channel, gate metal or fixed charge, and the layer was put at the interface by hand. The potentials have no explicit long-range electrostatics. PET-MAD's energies favour large dipoles more than r²SCAN's do, so it probably exaggerates differences between layers. The slab's free faces can set its gap. The melt's height is fixed by an assumed volume for each oxide, which the added thickness mostly repeats.", "note": "This is one small glass. Its step scatters from glass to glass by 0.6 to 1.2 V, depending on the layer, so only the mean of many is a prediction. A state's shares are as the DFT code divides it among the atoms, and another division would give other shares.", "zero_of_the_shifts": "The blank only adds HfO₂ to HfO₂, which should shift nothing, yet its vacuum step lies 0.26 ± 0.05 V from that of the stack with no layer, for an unknown cause. So the zero of these shifts is unsure by about that much, and those from the blank were mostly more negative than the measured ones.", "threshold_shift_of_all_cells_V": {"mean": -0.665, "standard_error": 0.073, "cells": 128, "mean_from_the_stack_with_no_layer": -0.401}, "r2SCAN": {"vacuum_step_hafnia_less_silica_eV": 0.854, "slab_gap_eV": 2.632, "highest_filled_state_shares": {"Si": 0.0, "O": 0.95, "Hf": 0.05, "Ba": 0.0, "Pa": 0.0}, "lowest_empty_state_shares": {"Si": 0.0, "O": 0.12, "Hf": 0.01, "Ba": 0.01, "Pa": 0.87}, "threshold_shift_V": -2.996, "largest_force_left_eV_per_angstrom": 0.09, "dopants": {"Ba": {"effective_coordination_number": 6.21, "oxygen_bond_angstrom": 2.76, "share_of_its_oxygens_on_Si": 0.65, "share_of_its_oxygens_on_Hf": 0.39}, "Pa": {"effective_coordination_number": 4.91, "oxygen_bond_angstrom": 2.141, "share_of_its_oxygens_on_Si": 0.35, "share_of_its_oxygens_on_Hf": 0.65}}, "Si_O_Si_bridges": 41, "oxygens_on_one_Si": 14, "O_O_bonds": 0}, "structure_from_the_learned_potentials": {"cell_angstrom": [10.5, 10.5, 30.0], "elements": "Si Si O O O Si O Si Si O O Si O O Si O O O O O O Si O O Si Si Si Si O O O Si O O O O Si O Si O O O O O Si O O O Si O O Si O Si O O Si O O O Si O Si O O O O O Si O Si O Hf O Hf O O O O O O O O O Hf Hf Hf Hf O O O O O O O Hf Hf Hf O O O O O Hf Hf O O O O Hf O Hf O O O Hf O Hf Hf O Hf O O Hf O O O O Hf Hf Hf O Hf O O O O O Hf O Hf O O O O O Ba O Ba O Pa O O Pa O O Ba O O Pa O Ba O O Pa O", "tags": "1101001110111000010010110100001001100010000000110111110001011111001110111111111111212121212221121122212222212222121221221212122121211121211112221111111111111111111111", "positions_angstrom": [[7.563, 3.296, 13.146], [5.688, 7.476, 9.619], [6.332, 1.3, 5.294], [3.205, 3.053, 10.117], [5.314, 8.679, 8.501], [4.929, 1.329, 6.148], [4.144, 1.551, 11.988], [7.537, 2.862, 10.175], [9.04, 10.299, 16.112], [9.841, 3.925, 7.021], [5.9, 2.765, 10.232], [8.518, 10.412, 10.201], [1.048, 3.704, 11.498], [1.359, 10.039, 5.54], [8.41, 9.022, 7.488], [3.289, 8.158, 5.721], [5.456, 6.79, 6.517], [6.649, 4.59, 13.551], [3.045, 9.826, 7.733], [9.927, 9.384, 7.059], [4.403, 6.577, 10.082], [8.284, 3.799, 7.482], [1.77, 1.179, 10.875], [9.153, 8.744, 16.28], [10.483, 0.13, 6.186], [9.93, 7.132, 12.986], [7.74, 1.018, 6.068], [6.879, 6.454, 7.212], [4.402, 2.863, 6.228], [0.426, 1.409, 7.056], [10.018, 10.299, 10.687], [3.821, 6.833, 6.5], [3.861, 0.31, 5.457], [4.602, 4.241, 11.964], [9.649, 6.325, 14.3], [8.003, 7.577, 6.883], [0.567, 2.962, 7.447], [3.082, 6.84, 7.978], [1.616, 2.722, 10.32], [7.867, 2.301, 7.055], [8.279, 9.181, 9.08], [9.19, 0.723, 5.314], [6.716, 6.516, 8.831], [3.444, 5.372, 5.873], [4.472, 10.071, 8.507], [1.948, 3.514, 6.873], [8.137, 3.358, 11.601], [4.054, 10.485, 9.979], [2.856, 9.693, 6.103], [8.739, 3.062, 14.224], [8.097, 1.401, 9.701], [3.357, 5.763, 9.166], [6.279, 7.947, 11.002], [4.985, 4.727, 13.489], [8.104, 3.951, 9.074], [0.556, 2.949, 9.065], [3.469, 4.04, 6.823], [0.616, 8.272, 13.065], [7.447, 10.14, 6.85], [6.268, 8.978, 13.403], [4.532, 2.901, 11.103], [2.774, 9.587, 12.053], [1.272, 5.328, 11.501], [2.258, 5.911, 12.604], [3.98, 4.497, 8.328], [5.157, 0.792, 7.681], [1.951, 5.636, 9.982], [7.545, 10.129, 11.467], [3.209, 0.407, 11.303], [7.414, 4.981, 6.787], [7.171, 8.69, 12.119], [10.414, 6.226, 11.601], [7.823, 6.67, 20.475], [6.585, 0.903, 19.928], [4.179, 2.865, 16.277], [7.392, 3.044, 18.43], [1.06, 2.674, 18.774], [2.363, 2.822, 21.014], [2.34, 9.969, 17.273], [4.353, 10.065, 18.823], [4.518, 5.301, 19.221], [9.464, 2.51, 20.972], [2.387, 9.588, 24.698], [2.286, 5.551, 20.567], [2.385, 2.904, 23.172], [0.536, 6.742, 20.541], [5.884, 8.153, 23.178], [7.523, 2.645, 20.403], [4.135, 6.749, 22.692], [5.635, 2.86, 21.118], [9.386, 9.584, 24.702], [7.634, 9.271, 22.885], [2.384, 1.528, 24.645], [9.363, 7.904, 21.111], [3.555, 9.221, 14.787], [4.137, 0.238, 24.269], [4.344, 9.5, 16.819], [1.287, 1.164, 17.292], [2.385, 6.778, 24.647], [0.635, 9.271, 22.882], [0.638, 6.75, 22.691], [4.997, 4.766, 16.826], [0.635, 4.021, 22.879], [5.885, 2.905, 23.172], [7.636, 0.237, 24.271], [2.383, 4.336, 24.699], [7.633, 6.751, 22.691], [2.454, 8.11, 21.045], [4.134, 1.5, 22.688], [7.636, 5.488, 24.271], [0.638, 1.499, 22.686], [9.385, 2.904, 23.172], [7.917, 4.799, 16.654], [5.886, 4.332, 24.701], [4.02, 2.585, 18.511], [4.135, 5.488, 24.273], [7.636, 1.5, 22.688], [2.162, 9.266, 19.257], [0.636, 5.487, 24.27], [9.386, 6.775, 24.645], [0.788, 1.589, 20.504], [4.136, 4.022, 22.884], [0.564, 0.184, 19.065], [9.385, 8.154, 23.176], [0.773, 7.87, 18.948], [4.138, 9.274, 22.881], [9.385, 1.524, 24.641], [2.53, 0.313, 20.607], [2.386, 8.154, 23.175], [3.614, 6.246, 17.19], [0.636, 0.238, 24.268], [10.478, 0.664, 15.881], [4.038, 6.824, 20.517], [6.362, 2.391, 15.836], [5.885, 9.582, 24.706], [4.341, 0.896, 15.825], [9.386, 4.334, 24.699], [9.593, 5.683, 19.837], [6.475, 4.939, 18.328], [3.477, 7.665, 18.685], [2.665, 3.987, 19.301], [5.886, 1.522, 24.639], [7.636, 4.022, 22.882], [5.882, 6.773, 24.647], [2.343, 6.785, 15.646], [7.2, 6.733, 18.548], [1.089, 8.515, 10.174], [6.256, 9.764, 16.101], [10.351, 6.512, 16.895], [8.524, 7.864, 12.451], [2.902, 7.638, 13.811], [8.409, 0.824, 17.23], [6.564, 2.006, 13.098], [8.294, 2.786, 16.422], [8.312, 0.267, 14.683], [5.874, 7.602, 20.973], [7.122, 7.135, 15.291], [2.235, 2.52, 16.262], [4.217, 3.718, 14.467], [4.58, 1.106, 20.259], [4.718, 6.3, 13.738], [0.051, 0.522, 13.187], [7.127, 4.753, 20.285], [4.858, 7.626, 16.451], [6.082, 0.479, 14.494], [2.06, 5.099, 17.785]]}, "structure_after_r2SCAN": {"cell_angstrom": [10.5, 10.5, 30.0], "elements": "Si Si O O O Si O Si Si O O Si O O Si O O O O O O Si O O Si Si Si Si O O O Si O O O O Si O Si O O O O O Si O O O Si O O Si O Si O O Si O O O Si O Si O O O O O Si O Si O Hf O Hf O O O O O O O O O Hf Hf Hf Hf O O O O O O O Hf Hf Hf O O O O O Hf Hf O O O O Hf O Hf O O O Hf O Hf Hf O Hf O O Hf O O O O Hf Hf Hf O Hf O O O O O Hf O Hf O O O O O Ba O Ba O Pa O O Pa O O Ba O O Pa O Ba O O Pa O", "tags": "1101001110111000010010110100001001100010000000110111110001011111001110111111111111212121212221121122212222212222121221221212122121211121211112221111111111111111111111", "positions_angstrom": [[7.563, 3.212, 13.158], [5.695, 7.48, 9.619], [6.332, 1.3, 5.294], [3.213, 3.007, 10.082], [5.314, 8.679, 8.501], [4.929, 1.329, 6.148], [4.152, 1.532, 11.976], [7.541, 2.85, 10.173], [9.029, 10.26, 16.102], [9.841, 3.925, 7.021], [5.903, 2.75, 10.209], [8.524, 10.415, 10.193], [1.089, 3.704, 11.505], [1.359, 10.039, 5.54], [8.41, 9.022, 7.488], [3.289, 8.158, 5.721], [5.456, 6.79, 6.517], [6.641, 4.512, 13.535], [3.045, 9.826, 7.733], [9.927, 9.384, 7.059], [4.411, 6.58, 10.073], [8.284, 3.799, 7.482], [1.767, 1.169, 10.89], [9.113, 8.711, 16.299], [10.483, 0.13, 6.186], [9.936, 7.126, 12.976], [7.74, 1.018, 6.068], [6.879, 6.454, 7.212], [4.402, 2.863, 6.228], [0.426, 1.409, 7.056], [10.024, 10.314, 10.667], [3.821, 6.833, 6.5], [3.861, 0.31, 5.457], [4.587, 4.211, 11.942], [9.589, 6.321, 14.272], [8.003, 7.577, 6.883], [0.567, 2.962, 7.447], [3.082, 6.84, 7.978], [1.623, 2.711, 10.32], [7.867, 2.301, 7.055], [8.279, 9.181, 9.08], [9.19, 0.723, 5.314], [6.716, 6.516, 8.831], [3.444, 5.372, 5.873], [4.472, 10.071, 8.507], [1.948, 3.514, 6.873], [8.137, 3.307, 11.607], [4.05, 10.48, 9.974], [2.856, 9.693, 6.103], [8.759, 2.996, 14.218], [8.1, 1.396, 9.674], [3.36, 5.766, 9.167], [6.302, 7.949, 10.99], [4.984, 4.65, 13.483], [8.104, 3.951, 9.074], [0.556, 2.949, 9.065], [3.469, 4.04, 6.823], [0.633, 8.248, 13.062], [7.447, 10.14, 6.85], [6.301, 8.936, 13.399], [4.534, 2.873, 11.08], [2.797, 9.56, 12.046], [1.303, 5.329, 11.513], [2.296, 5.966, 12.574], [3.98, 4.497, 8.328], [5.157, 0.792, 7.681], [1.962, 5.618, 9.979], [7.547, 10.135, 11.453], [3.205, 0.394, 11.303], [7.414, 4.981, 6.787], [7.199, 8.69, 12.107], [10.423, 6.196, 11.604], [7.768, 6.678, 20.427], [6.534, 0.879, 19.949], [4.198, 2.823, 16.294], [7.358, 3.014, 18.408], [1.03, 2.643, 18.716], [2.341, 2.794, 20.952], [2.344, 9.947, 17.229], [4.323, 10.065, 18.844], [4.463, 5.296, 19.164], [9.437, 2.487, 20.91], [2.35, 9.565, 24.648], [2.23, 5.538, 20.487], [2.347, 2.881, 23.122], [0.478, 6.733, 20.493], [5.847, 8.13, 23.128], [7.486, 2.599, 20.399], [4.098, 6.727, 22.642], [5.587, 2.87, 21.059], [9.349, 9.561, 24.653], [7.597, 9.249, 22.835], [2.347, 1.505, 24.595], [9.318, 7.894, 21.048], [3.618, 9.284, 14.738], [4.1, 0.216, 24.22], [4.355, 9.454, 16.869], [1.261, 1.113, 17.253], [2.348, 6.755, 24.598], [0.598, 9.248, 22.832], [0.601, 6.728, 22.641], [4.98, 4.746, 16.783], [0.598, 3.998, 22.83], [5.848, 2.882, 23.122], [7.599, 0.214, 24.221], [2.345, 4.314, 24.649], [7.596, 6.729, 22.642], [2.426, 8.089, 20.987], [4.097, 1.478, 22.638], [7.598, 5.465, 24.221], [0.6, 1.477, 22.637], [9.348, 2.881, 23.122], [7.89, 4.773, 16.657], [5.849, 4.31, 24.652], [4.008, 2.582, 18.504], [4.097, 5.465, 24.223], [7.599, 1.477, 22.638], [2.135, 9.253, 19.229], [0.599, 5.464, 24.22], [9.348, 6.752, 24.595], [0.756, 1.564, 20.463], [4.098, 3.999, 22.834], [0.54, 0.152, 19.013], [9.348, 8.131, 23.126], [0.772, 7.844, 18.892], [4.101, 9.251, 22.831], [9.348, 1.501, 24.591], [2.483, 0.288, 20.583], [2.349, 8.131, 23.125], [3.591, 6.22, 17.169], [0.599, 0.216, 24.218], [10.49, 0.565, 15.822], [3.995, 6.807, 20.481], [6.398, 2.355, 15.801], [5.847, 9.559, 24.656], [4.418, 0.848, 15.924], [9.349, 4.312, 24.65], [9.56, 5.693, 19.722], [6.434, 4.913, 18.324], [3.481, 7.671, 18.613], [2.608, 3.976, 19.251], [5.849, 1.499, 24.59], [7.599, 3.999, 22.832], [5.845, 6.75, 24.597], [2.306, 6.817, 15.606], [7.11, 6.72, 18.498], [1.077, 8.479, 10.287], [6.267, 9.684, 16.107], [10.339, 6.491, 16.882], [8.574, 7.887, 12.379], [2.978, 7.655, 13.85], [8.463, 0.83, 17.219], [6.59, 1.908, 13.095], [8.294, 2.796, 16.454], [8.267, 0.218, 14.692], [5.831, 7.574, 20.92], [7.094, 7.088, 15.303], [2.273, 2.417, 16.214], [4.23, 3.609, 14.44], [4.517, 1.124, 20.263], [4.702, 6.217, 13.755], [-0.034, 0.588, 13.188], [7.108, 4.75, 20.252], [4.777, 7.586, 16.322], [6.068, 0.415, 14.528], [2.046, 5.043, 17.678]]}, "run_times": ["melt and quench of 2 cells with the learned potential PET-MAD, 64 runs (166 atoms): 2,533 to 7,048 s each on 4 vCPUs (AMD EPYC, Intel Xeon).", "r²SCAN relaxation, 128 runs (166 atoms): 292 to 1,799 s each on 16 vCPUs (AMD EPYC, Intel Xeon).", "HSE06 single point, 4 runs (166 atoms): 450 to 884 s each on 16 vCPUs (AMD EPYC, Intel Xeon)."]}